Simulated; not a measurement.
{"formula": "Co3O4", "space_group": "Fd-3m", "property": "the elastic constants, and the bulk, shear and Young's moduli", "method": {"name": "small strains, starting from the crystal as relaxed in r²SCAN", "program": "our DFT code", "run_in": "r²SCAN", "as_run": ["Our DFT code strained the relaxed crystal, in r²SCAN."], "in_general": "The cell is strained slightly along each independent direction, its atoms are relaxed, and the elastic constants are read from the stresses, in the ground state's own method and magnetic order. The moduli are Hill's means for a dense polycrystal at 0 K. They say how a perfect crystal gives at first, and nothing of when it yields or breaks. Our DFT code, VASP or ABINIT gives the forces and stresses, and our own scripts fit the constants to them. Outside our DFT code they also relax the atoms, and they correct VASP's stress for its cutoff."}, "notes": ["Our DFT code strained the relaxed crystal, in r²SCAN."], "values": {"bulk_modulus_in_GPa": 230, "shear_modulus_in_GPa": 90, "Young's_modulus_in_GPa": 238}, "structure": {"origin_choice": 2, "cell": {"a": 8.045}, "sites": [["Co", "8a", 0.125, 0.125, 0.125], ["Co", "16d", 0.5, 0.5, 0.5], ["O", "32e", 0.2633, 0.2633, 0.2633]], "relaxed_in": "r²SCAN", "starting_structure": "a measured one from the Crystallography Open Database"}, "notes_on_the_results": {"notes": ["Elastic constants in GPa (atoms relaxed under strains of about 1%, averaged over magnetic domains): C₁₁ = 318, C₁₂ = 186, C₄₄ = 110.", "A polycrystal, by Hill's mean: bulk modulus 230 GPa, shear modulus 89.5 GPa, Young's modulus 238 GPa, Poisson's ratio 0.33."]}, "run_times": {"this_calculation": ["Our DFT code, r²SCAN relaxation in a fixed cell for the elastic constants, 5 runs (28 atoms, 108 k-points, spin-polarised): from 70 s (3 steps) to 3.3 min (4 steps) on 16 vCPUs, summing to 13 min."]}}